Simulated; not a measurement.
{"formula": "PtHg", "space_group": "P4/mmm", "property": "relaxed structure and ground state", "method": {"name": "B3LYP", "program": "dft", "in_general": "The crystal is relaxed with density functional theory in a plane-wave PAW code, using B3LYP, a hybrid functional that was fitted to molecules, with a fifth of exact exchange, with spin. DFT starts from a learned potential's guess (PET-MAD or PET-OMat) where that lies near the starting structure, and from the starting structure too where the guess goes far. A few collinear magnetic orders are tried wherever a moment survives, and the relaxation keeps the starting symmetry unless such an order lowers it. All this is at 0 K, for perfectly ordered crystals, without zero-point energy, spin–orbit coupling, a Hubbard U or long-range dispersion forces. Here r²SCAN relaxes each crystal first and searches its magnetic orders. B3LYP then relaxes it again on a coarser k-mesh, and its energy is corrected to the usual mesh by the change that r²SCAN shows between the two. In HSE06, where we tested it, that leaves an error of about 2 meV per atom in an insulator, and up to 20 in a metal. Where both functionals give a crystal no moments and a gap of over 0.15 eV, and r²SCAN shows that the coarser mesh displaces its structure, that is corrected in the same way."}, "notes": ["B3LYP began from r²SCAN's result, and ran on a coarser k-mesh. Its energy is corrected to the usual mesh by the change that r²SCAN shows between the two, which in a metal leaves it uncertain by 5 to 20 meV per atom."], "structure": {"cell": {"a": 3.068, "c": 3.976}, "sites": [["Pt", "1a", 0, 0, 0], ["Hg", "1d", 0.5, 0.5, 0.5]], "relaxed_in": "B3LYP", "starting_structure": "a measured one from the Crystallography Open Database", "before_relaxation": {"space_group": "P4/mmm", "cell": {"a": 2.971, "c": 3.825}, "sites": [["Pt", "1a", 0, 0, 0], ["Hg", "1d", 0.5, 0.5, 0.5]]}}, "values": {"volume_Å3_per_atom": 18.72, "density_g_per_cm3": 17.55, "formation_energy_eV_per_atom": 0.08, "band_gap_eV": 0.0, "magnetic_order": "none"}, "measured": ["Measured at an unlisted temperature: a = 2.971 Å and c = 3.825 Å (Monatshefte für Chemie 84, 692, 1953; COD 1523215). The relaxed volume is 10.8% larger."], "notes_on_the_results": {"notes": ["Relaxed PtHg: space group P4/mmm, 2 atoms in the primitive cell, 18.72 Å³ per atom, 17.55 g/cm³", "Neighbours: Pt has 8 Hg at 2.94 Å and 4 Pt at 3.07 Å [cuboctahedron]. Hg has 8 Pt at 2.94 Å and 4 Hg at 3.07 Å [cuboctahedron].", "Formation energy: 0.080 eV per atom, from fcc Pt (space group Fm-3m, ferromagnetic in the lowest state that our search found in B3LYP, unlike the real metal) and solid Hg (space group R-3m).", "Magnetism: no moments. No lower state with moments came from a search in r²SCAN, or from a start with high spins in B3LYP.", "r²SCAN had relaxed the crystal to 17.59 Å³ per atom.", "Band gap (B3LYP): none, so it is a metal."]}, "run_times": {"this_calculation": ["r²SCAN single point, 6 runs (2 atoms): from 3 s (256 k-points, spin-polarised) to 6 s (5,400 k-points) on 4 vCPUs, summing to 27 s.", "r²SCAN relaxation, 2 runs (2 atoms): 5 s (2,592 k-points, 5 steps) and 16 s (5,808 k-points, 7 steps) on 4 vCPUs.", "B3LYP single point, 3 runs (2 atoms, 1,372 k-points): from 53 s to 3.0 min (spin-polarised) on 16 vCPUs, summing to 4.9 min.", "B3LYP relaxation (2 atoms, 1,372 k-points, 5 steps): 2.4 min on 16 vCPUs (AMD EPYC).", "Together these used 2.0 vCPU-hours."]}}